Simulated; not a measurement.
{"formula": "Mg3Si9B36C", "space_group": "R3m", "property": "lattice thermal conductivity", "of": {"temperature_K": 600}, "method": {"name": "the phonons' Boltzmann equation with three-phonon, four-phonon and isotope scattering, and wave-like tunnelling between branches, on forces from r²SCAN", "program": "The DFT code, and phono3py 4.13, with our own scripts for the force constants, the four-phonon rates and the isotopes' scattering", "known_error": "In our test of r²SCAN near 300 K on 7 crystals with such strongly damped phonons, it was typically a factor of 1.4 from the measured value, and mostly too low. Our first tests had four-phonon rates from the quartic constants alone. With this record's method, on r²SCAN's or r²SCAN+rVV10's forces from the DFT code, 68 crystals' conductivities near 300 K lay a median of 12% above their measured values, and missed them by a factor of 1.3 on average. Most of those have no molecular ion."}, "notes": ["The crystal is taken as perfectly ordered, and any mixing of its elements on one kind of site, as in a solid solution, would usually lower the conductivity, and greatly if their masses differ widely.", "The conductivity is a mean over directions, for the perfect lattice as it is at 0 K, whether or not that survives to this temperature.", "The force constants were fitted to the forces in 48 randomly displaced supercells, with Born charges found by perturbation theory with r²SCAN.", "The strongest bonds set the cubic forces' share, which says little of a loosely held atom.", "The carriers' medians are weighted by the heat that each mode carries, and that of the free path needn't be the product of the other two. These medians follow whichever modes still carry the heat, so more scattering can raise them.", "Branches are counted from the lowest at each wavevector.", "The phonons' mesh has 225 wavevectors, and a listed mode's share of the heat is that of all its equivalent wavevectors together. The modes nearest Γ also stand for the longer waves that the mesh misses, so their shares, and those of the lowest frequencies, depend on the mesh. The four-phonon rates are sampled at random, so the lifetime and share of a mode that is scattered mostly that way can be far off.", "Tunnelling between branches is in the conductivity, and is left out of the shares of the heat and of the medians.", "Wavevectors q are in the reciprocal axes of the conventional cell.", "The remaining notes are on the crystal's structure and ground state.", "The gap in r²SCAN is typically 20 to 30% too narrow, by our tests."], "caution": "Some of these results are doubtful; see the notes after them.", "values": {"conductivity_W_per_m_K": 1.8, "conductivity_by_axis_W_per_m_K": {"a": 1.9, "b": 1.9, "c": 1.4}, "isotopically_pure_conductivity_W_per_m_K": 1.8, "conductivity_in_100_nm_grains_W_per_m_K": 1.7, "conductivity_by_axis_within_one_100_nm_grain_W_per_m_K": {"a": 1.9, "b": 1.9, "c": 1.4}, "frequency_below_which_heat_is_carried_in_100_nm_grains_cm-1": {"50%": 313, "90%": 561}, "percent_of_heat_by_the_lowest_three_branches_in_100_nm_grains": 1, "lattice_thermal_diffusivity_mm2_per_s": 0.51, "isochoric_heat_capacity_MJ_per_m3_K": 3.48, "heat_carriers": {"median_free_path_nm": null, "median_speed_km_per_s": 2.0, "median_lifetime_ps": null, "percent_of_heat_capacity_that_carries_half_the_heat": null}, "frequency_below_which_heat_is_carried_cm-1": {"50%": 310, "90%": 560}, "percent_of_heat_by_frequency_cm-1": {"0 to 100": 5, "100 to 200": 20, "200 to 300": 22, "300 to 400": 26, "400 to 500": 14, "500 to 600": 5, "600 to 700": 6, "over 700": 2}, "percent_of_heat_by_branch": {"1": 0, "2": 0, "3": 0, "4": 2, "5": 2, "6": 7, "7 to 147": 88}, "modes_that_carry_the_most_heat": [{"branch": 6, "at": "q = (1/5, 0, 0)", "equivalent_wavevectors": 6, "frequency_cm-1": 94, "speed_km_per_s": 12, "lifetime_ps": null, "percent_of_heat": null}, {"branch": 6, "at": "q = (1/5, 0, 1/3)", "equivalent_wavevectors": 6, "frequency_cm-1": 110, "speed_km_per_s": 9.2, "lifetime_ps": null, "percent_of_heat": null}, {"branch": 13, "at": "q = (0, 2/5, 1/3)", "equivalent_wavevectors": 6, "frequency_cm-1": 198, "speed_km_per_s": 7.5, "lifetime_ps": null, "percent_of_heat": null}, {"branch": 6, "at": "q = (0, 1/5, 1/3)", "equivalent_wavevectors": 6, "frequency_cm-1": 118, "speed_km_per_s": 10, "lifetime_ps": null, "percent_of_heat": null}, {"branch": 5, "at": "q = (1/5, 1/5, 1/3)", "equivalent_wavevectors": 12, "frequency_cm-1": 111, "speed_km_per_s": 5.7, "lifetime_ps": null, "percent_of_heat": null}, {"branch": 18, "at": "q = (1/5, 2/5, 1/3)", "equivalent_wavevectors": 12, "frequency_cm-1": 244, "speed_km_per_s": 5.0, "lifetime_ps": null, "percent_of_heat": null}, {"branch": 21, "at": "q = (1/5, 1/5, 2/3)", "equivalent_wavevectors": 12, "frequency_cm-1": 290, "speed_km_per_s": 4.3, "lifetime_ps": null, "percent_of_heat": null}, {"branch": 23, "at": "q = (2/5, 0, 0)", "equivalent_wavevectors": 6, "frequency_cm-1": 309, "speed_km_per_s": 4.9, "lifetime_ps": null, "percent_of_heat": null}], "heat_capacity_weighted_anharmonic_linewidth_percent_of_frequency": 5.2, "that_linewidth_without_four_phonon_scattering_percent": 1.6, "cubic_forces_at_classical_thermal_displacements_percent_of_harmonic": 18, "four_phonon_percent_of_heat_carrying_phonons_scattering": 39, "tunnelling_percent_of_conductivity": 57}, "structure": {"cell": {"a": 10.084, "c": 16.382}, "sites": [["Mg", "9b", 0.1653, 0.8347, 0], ["Si", "3a", 0, 0, 0.1011], ["Si", "3a", 0, 0, 0.2445], ["Si", "3a", 0, 0, 0.6257], ["Si", "9b", 0.132, 0.868, 0.2769], ["Si", "9b", 0.2027, 0.7973, 0.7303], ["B", "9b", 0.0969, 0.9031, 0.5676], ["B", "9b", 0.1482, 0.8518, 0.4004], ["B", "9b", 0.1901, 0.8099, 0.6062], ["B", "9b", 0.2474, 0.7526, 0.4404], ["B", "18c", 0.0034, 0.1765, 0.8694], ["B", "18c", 0.0084, 0.3035, 0.5539], ["B", "18c", 0.0438, 0.3714, 0.4519], ["B", "18c", 0.1557, 0.4876, 0.1384], ["C", "3a", 0, 0, 0.7371]], "relaxed_in": "r²SCAN", "starting_structure": "a calculated one from the Materials Project"}, "ground_state": {"method": "r²SCAN", "program": "dft", "energy_above_hull_meV_per_atom": 0, "magnetic_order": "none"}, "notes_on_the_results": {"notes": ["The isotopes' scattering is by Tamura's formula, with each atom's density of modes from our own sum over 6,802 wavevectors, in place of phono3py's widths.", "The four-phonon rates are our own sum of the golden rule. Beside the quartic constants, their amplitude has the cubic ones in second order, which cancel much of the quartic term where stiff bonds swing. Here four-phonon scattering still gives much of the mean linewidth. Small errors in the fitted constants can spoil that cancellation, so the linewidth may be too high, and the conductivity too low.", "Resonances, which the three-phonon rates already count, are subtracted from the four-phonon ones, and a rate that then falls below zero is set to zero.", "The conductivity along c may not be converged, since the mesh of phonons has no more wavevectors along c than the coarser one that checks it.", "In a piezoelectric crystal single modes' lifetimes are sensitive to the dynamical quadrupoles, which are left out. So the listed modes have no lifetimes or shares of the heat, and only the speed is given for the carriers.", "The conductivity would be 93% higher without four-phonon scattering, and unchanged in the relaxation-time approximation. The rise without four-phonon scattering is more than those collisions' share suggests, partly since it rests on modes with little other scattering, which are sampled coarsely.", "The grains' walls are taken to scatter every phonon. The conductivity in grains includes 1.0 W/(m K) of tunnelling, which was calculated again with the walls' scattering added to the modes' widths. The values by axis within one grain include tunnelling.", "Tunnelling isn't calculated again for the mean values without four-phonon scattering and with one isotope of each element, but is held at 1.0 W/(m K).", "By the fitted force constants, the lowest optical mode at Γ is 66 cm⁻¹, with 98% of its kinetic energy on Mg; and the lowest mode of the waves that double the cell, at q = (0, 1/2, 1), is 64 cm⁻¹, with 99% of its kinetic energy on Mg. A mode can be low because its atoms are heavy, so these shares needn't show which atom is held most loosely.", "At 600 K its phonons are strongly damped. Heat then also shifts their frequencies, which is left out, and can change the value by a third or more.", "A separate calculation of its harmonic spectrum, by frozen waves, found no imaginary mode at its own wavevectors."]}, "run_times": {"this_property": ["Drawing of randomly displaced supercells: 6 s on 4 vCPUs (Intel Xeon).", "r²SCAN single point, 52 runs: from 9 s (147 atoms, 4 k-points) to 61 s (245 atoms, 12 k-points) on 16 vCPUs, summing to 19 min.", "r²SCAN DFPT permittivity and Born charges with their ground state (49 atoms, 50 k-points, further k-points of its own for the field's response): 59 s on 16 vCPUs (Intel Xeon).", "phono3py and our own script, phonon Boltzmann transport with three-phonon scattering and randomly sampled four-phonon processes, after a fit of force constants to given forces (49 atoms, 225 three-phonon q-points): 22 min on 16 vCPUs (AMD EPYC).", "Together these used 11 vCPU-hours."]}}